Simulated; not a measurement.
{"formula": "Zn2TeS", "space_group": "P-4m2", "property": "large polarons", "method": {"name": "r²SCAN, by Fröhlich's model and Feynman's solution of it, from the band masses, the Born charges and the vibrations at Γ", "program": "dft", "known_error": "In our tests on six simple semiconductors and halides, the electrons' coupling lay within 20% of the value that follows from measurements in five (listed by Devreese, arXiv:cond-mat/0004497) and was half of it in CuCl (whose measured phonon we took from memory), and holes, edges of d or f bands and compounds of Pb, Bi or Po weren't tested."}, "notes": ["Spin–orbit coupling is left out. Where an edge is made of the levels of Te, other than s levels, it can change that carrier's mass severalfold, and the other values change with the mass.", "Masses are in electron masses, at the polar phonons' energy from each band edge, and α is the Fröhlich coupling. The model leaves out short-range forces, which can trap a carrier whatever its α.", "The remaining notes are on the crystal's structure and ground state.", "The gap in r²SCAN is typically 20 to 30% too narrow, by our tests.", "With spin–orbit coupling a gap in r²SCAN is usually too narrow, so it needn't be nearer the real one than the gap without."], "caution": "Some of these results are doubtful; see the notes after them.", "structure": {"cell": {"a": 4.081, "c": 5.728}, "sites": [["Zn", "2g", 0, 0.5, 0.2813], ["Te", "1a", 0, 0, 0], ["S", "1c", 0.5, 0.5, 0.5]], "relaxed_in": "r²SCAN", "starting_structure": "a calculated one from the Open Quantum Materials Database"}, "values": {"electron_frohlich_coupling": 0.407, "electron_polaron_binding_meV": 14, "electron_polaron_mass_m_e": 0.18, "hole_frohlich_coupling": 0.705, "hole_polaron_binding_meV": 24, "hole_polaron_mass_m_e": 0.5, "mean_longitudinal_polar_phonon_meV": 34}, "ground_state": {"method": "r²SCAN", "program": "dft", "energy_above_hull_meV_per_atom": 68, "magnetic_order": "none"}, "notes_on_the_results": {"notes": ["ε∞ is 6.73 and ε₀ is 10.0, and 1/ε∞ − 1/ε₀, as a mean over directions, is 0.0490. The longitudinal polar modes that screen most lie between 25 and 37 meV.", "Electrons, at Γ: the conductivity mass is 0.17, and α uses ⟨√m⟩² = 0.17. Summed over the polar modes, α is 0.41, and with a mean phonon of 34 meV the length √(ħ/2mω) is 26.0 Å. The polaron is bound by 13.7 meV, and its mass is 0.18.", "Holes, at Γ: the conductivity mass is 0.44, and α uses ⟨√m⟩² = 0.51, over 2 bands. Summed over the polar modes, α is 0.70, and with a mean phonon of 34 meV the length √(ħ/2mω) is 15.0 Å. The polaron is bound by 23.8 meV, and its mass is 0.50. By direction and band, the masses run from about 0.12 to 3.0 or more, so one mass stands for them only roughly.", "With so narrow a calculated gap, ε∞ and a light band's mass can be far off, and the polarons' values with them."]}, "run_times": {"this_property": ["r²SCAN DFPT Γ-point phonons, permittivity and Born charges with their ground state (4 atoms, 256 k-points, 864-point k-mesh for the density and further k-points of its own for the field's response): 86 s on 4 vCPUs (Intel Xeon).", "r²SCAN single point with band energies (4 atoms, 96 k-points, bands at 49 k-points): 11 s on 4 vCPUs (Intel Xeon).", "Together these used 6.5 vCPU-minutes."]}}